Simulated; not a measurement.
{"formula": "Ca2AgF6", "space_group": "P4_2/mnm", "property": "magnetic ground state among collinear orders", "method": {"name": "r²SCAN", "program": "dft", "known_error": "On insulators without a U in our tests, it told rightly whether a magnet has a net moment or is an antiferromagnet in 124 of 135, missed measured ordered moments by 0.4 μB on average, and gave an order to 9 of 22 that really have none. Its competing phases and elements may have used any of our builds. Put on one zero, their energies agreed within 0.13 meV per atom in nine of ten, but about one magnetic run in fifty ended in another state."}, "notes": ["The moments are spins alone, and a site's is that within a sphere whose radius is about 0.4 of its atom's shortest bond.", "A label such as F1 counts that element's sites, in the structure's order."], "caution": "Some of these results are doubtful; see the notes after them.", "structure": {"cell": {"a": 5.044, "c": 10.899}, "sites": [["Ag", "2a", 0, 0, 0], ["Ca", "4e", 0, 0, 0.3328], ["F", "4f", 0.2944, 0.2944, 0], ["F", "8j", 0.3087, 0.3087, 0.3303]], "relaxed_in": "r²SCAN", "starting_structure": "a calculated one from the Alexandria database"}, "values": {"magnetic_order": "antiferromagnetic", "kind_of_order_is_decided_in_this_method": true, "net_moment_μB_per_formula_unit": 0.0, "site_moments_μB": {"Ag": [0.6, -0.6], "F1": [0.11, -0.11], "F2": [0.03, -0.03]}, "list_of_orders": [{"order": "the ground state's order (spins opposed in half of the Ag–Ag pairs at 5.04 Å and half at 6.51 Å)", "energy_meV_per_magnetic_atom": -2.9}, {"order": "parallel spins", "energy_meV_per_magnetic_atom": 0}, {"order": "spins opposed in none of the Ag–Ag pairs at 5.04 Å and half at 6.51 Å", "energy_meV_per_magnetic_atom": 0.1}, {"order": "spins opposed in all of the Ag–Ag pairs at 5.04 Å and half at 6.51 Å", "energy_meV_per_magnetic_atom": 0.2}]}, "ground_state": {"method": "r²SCAN", "program": "dft", "energy_above_hull_meV_per_atom": 102}, "notes_on_the_results": {"notes": ["By their coarse meshes of k-points, the list's energies can be several meV off.", "Spins are opposed in half of the Ag–Ag pairs at 5.04 Å and in half at 6.51 Å. The spins form (100) layers 2.5 Å apart, two up and two down.", "This is the lowest state found from six collinear starts. The list's distances and energies, per Ag, are from rougher runs with fewer k-points, on the structure relaxed from parallel spins. With the full k-points, and relaxed only where that promised a gain, this state lies 2.9 meV per Ag below parallel spins. Relaxing this order promised next to no gain, so its structure is the one to which the parallel start relaxed. The list leaves out further states, from +0.3 up.", "Without a U, the gap in r²SCAN of a compound with moments on an open d shell can be several times too narrow."]}}